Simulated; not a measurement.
{"formula": "SrCu(SO4)2", "space_group": "P-1", "property": "effective masses", "method": {"name": "r²SCAN without spin–orbit coupling or phonons, as the bare bands' conductivity masses, averaged over each edge's carriers at 300 K", "program": "The DFT code and BoltzTraP2 26.3.1"}, "notes": ["A carrier's mass is the harmonic mean over directions.", "The distance to the next band is the least at one k-point, among the states within 0.1 eV of the edge.", "The moments are held in their order, which a real crystal may have lost at 300 K. Another order, even of nearly the same energy, can halve or double a heavy mass.", "Values are capped at 50 mₑ. A heavier mass is only rough, and the interpolation's noise can make it far too light.", "The remaining notes are on the crystal's structure and ground state.", "r²SCAN can choose the wrong magnetic order, or give one to a crystal that really has none."], "caution": "Some of these results are doubtful; see the notes after them.", "values": {"electron_mass_mₑ": 22, "electron_masses_by_direction_mₑ": {"at 19° from a": 8.9, "at 18° from the normal to the ac plane": "over 50", "at 11° from c": "over 50"}, "electron_density_of_states_mass_mₑ": 16, "effective_density_of_conduction_states_at_300_K_per_cm3": 1.5e+21, "distance_to_the_next_conduction_band_of_its_spin_eV": 4.21, "hole_mass_mₑ": 14, "hole_masses_by_direction_mₑ": {"at 15° from the normal to the ac plane": 6.1, "at 15° from a": 26, "at 4° from the normal to the ab plane": "over 50"}, "hole_density_of_states_mass_mₑ": 11, "effective_density_of_valence_states_at_300_K_per_cm3": 8.8e+20, "distance_to_the_next_valence_band_of_its_spin_eV": 0.43}, "structure": {"cell": {"a": 4.692, "b": 4.783, "c": 7.589, "alpha": 87.3, "beta": 72.13, "gamma": 61.6}, "sites": [["Sr", "1a", 0, 0, 0], ["Cu", "1g", 0, 0.5, 0.5], ["S", "2i", 0.4866, 0.2624, 0.7395], ["O", "2i", 0.1736, 0.7501, 0.3263], ["O", "2i", 0.2349, 0.5314, 0.6688], ["O", "2i", 0.361, 0.3292, 0.9462], ["O", "2i", 0.4844, 0.0441, 0.31]], "relaxed_in": "r²SCAN", "starting_structure": "a calculated one from the Alexandria database"}, "ground_state": {"method": "r²SCAN", "program": "dft", "energy_above_hull_meV_per_atom": 39, "magnetic_order": "antiferromagnetic"}, "notes_on_the_results": {"notes": ["Electrons: 8.92 mₑ at 19° from a, 71 at 18° from the normal to the ac plane and 130 at 11° from c, with a harmonic mean of 22.4. Their density-of-states mass, with all bands and valleys, is 15.5 mₑ. At the edge's own wavevector, the next band of its spin lies 5.56 eV higher. Among the states within 0.1 eV of the edge, that vertical distance falls to about 4.21 eV.", "Holes: 6.13 mₑ at 15° from the normal to the ac plane, 26.3 at 15° from a and 95 at 4° from the normal to the ab plane, with a harmonic mean of 14.2. Their density-of-states mass, with all bands and valleys, is 10.8 mₑ. At the edge's own wavevector, the next band of its spin lies 0.54 eV lower. Among the states within 0.1 eV of the edge, that vertical distance falls to about 0.43 eV.", "The gap of these bands, 1.29 eV, is well under HSE06's, 4.10, but HSE06 can overstate the gaps of such compounds, so either may be the nearer.", "The magnetic cell is twice as large as the crystal's primitive cell. That folds the bands, so the next band can be the same one, brought from another wavevector.", "The remaining notes are on the crystal's structure and ground state.", "The crystal's relaxation began in space group R-3 with 12 atoms in the primitive cell, and didn't keep that symmetry.", "Without a U, the gap in r²SCAN of a compound with moments on an open d shell can be several times too narrow."], "on_the_method": {"known_error": "We have no test on magnets or on bands as narrow as its electrons' and holes', whose masses depend strongly on the functional, and whose real carriers often hop as small polarons."}}, "run_times": {"this_property": ["r²SCAN single point with band energies, 4 runs (24 atoms, 144 k-points, spin-polarised): from 43 s (bands at 246 k-points) to 53 s (bands at 320 k-points) on 16 vCPUs (AMD EPYC), summing to 3.2 min.", "BoltzTraP2, band interpolation and Boltzmann transport (24 atoms, 6 bands, 312 irreducible k-points): 3 s on 4 vCPUs (AMD EPYC).", "Together these used 52 vCPU-minutes."]}}